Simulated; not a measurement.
{"formula": "CsTeF6", "space_group": "R-3m", "property": "orbital make-up of the electronic states", "method": {"name": "r²SCAN, with Löwdin's projections of the states", "program": "our DFT code", "known_error": "In our tests on 61 crystals, our DFT code and VASP agreed within 0.05 eV on a centre and 1 point on a share nine times in ten, but another choice of orbitals often changes a share by 10 to 60% of itself, and typically moves a centre by 0.1 eV, or by 0.3 for an early metal's d and 0.7 for a metal's p."}, "notes": ["Our DFT code projects the states on free atoms' orbitals, made orthogonal by Löwdin's method, and our own script averages over energy, so counts and shares are approximate.", "A shell's centre is the mean energy of the middle 80% of its filled states, over all its element's atoms, and its marks are the means around their 10% and 90% points. Its count includes its share of the bonds, so a formally empty shell has one too.", "What a shell has below the lowest energy that is counted, as in the 2s bands of N, O and F, is left out, so its count can be short.", "Energies are from the valence-band top, and states are counted down to −12 eV, or −17 for Cs 5p and Te 5s. A shell may have gaps between its marks, so its centre is a mean and needn't be a level. Weight in a distant band can pull a mark far out, and the centre too.", "The shares of the highest filled and the lowest empty state are means over any states that are degenerate with them. Those within 0.3 eV can differ, since a flatter band nearby can outweigh that state.", "The rest of the states lies in shells that aren't named, such as most elements' outer s, or in no orbital, as between the atoms. Most metals' empty p shells aren't projected on, so their neighbours' counts and shares take in part of that weight.", "The empty d shell of Cs isn't projected on, so the other atoms' shares take in part of that weight.", "These states are calculated without spin–orbit coupling, which would split Cs 5p and Te 5p.", "The remaining notes are on the crystal's structure and ground state.", "r²SCAN can choose the wrong magnetic order, or give one to a crystal that really has none."], "caution": "The crystal's structure or ground state is in some doubt; see the notes after the results.", "structure": {"cell": {"a": 8.132, "c": 8.183}, "sites": [["Cs", "3a", 0, 0, 0], ["Te", "3b", 0, 0, 0.5], ["F", "18h", 0.1121, 0.8879, 0.6419]], "relaxed_in": "r²SCAN", "starting_structure": "a calculated one from the Alexandria database"}, "values": {"filled_shells": {"Cs 5p": {"electrons_per_atom": 6.0, "centre_eV": -6.82, "lower_mark_eV": -7.4, "upper_mark_eV": -5.6}, "Te 5s": {"electrons_per_atom": 1.3, "centre_eV": -9.28, "lower_mark_eV": -12.3, "upper_mark_eV": 0.0}, "Te 5p": {"electrons_per_atom": 1.2, "centre_eV": -7.45, "lower_mark_eV": -7.9, "upper_mark_eV": -6.6}, "F 2p": {"electrons_per_atom": 5.5, "centre_eV": -4.88, "lower_mark_eV": -7.3, "upper_mark_eV": -3.9}}, "shares_within_0.3_eV_of_the_valence_band_top_percent": {"F 2p": 58, "Te 5s": 37, "the rest": 5}, "shares_within_0.3_eV_of_the_conduction_band_bottom_percent": {"F 2p": 58, "Te 5s": 37, "the rest": 5}, "shares_of_the_highest_filled_state_percent": {"F 2p": 59, "Te 5s": 39, "the rest": 2}, "shares_of_the_lowest_empty_state_percent": {"F 2p": 57, "Te 5s": 36, "the rest": 7}}, "ground_state": {"method": "r²SCAN", "program": "our DFT code", "energy_above_hull_meV_per_atom": 70, "magnetic_order": "antiferromagnetic"}, "notes_on_the_results": {"notes": ["The highest energy at which Cs 5p holds most of the states is −6.38 eV, and the next band begins 0.85 eV above that.", "The remaining notes are on the crystal's structure and ground state.", "Each spin is spread over several atoms or lies between them. The spin density's absolute value adds up to 1.09 μB per formula unit, and the moments within atomic spheres, without their signs, to 0.83. The state that counts as parallel spins has a net moment of 1.00 μB per formula unit.", "Where a spin is spread over several atoms, as here, the gap in r²SCAN was typically about half of HSE06's in our tests.", "By the formula's charges, its Te has a partly filled s shell, so in the real crystal those ions may split into two valences, and have no moments. In our tests the lowest forms of BaBiO₃, SrBiO₃ and BiO₂ had two Bi sites and no moments."]}, "run_times": {"this_property": ["Our DFT code, r²SCAN single point with density of states (16 atoms, 5×5×5 k-mesh, 9×9×9 k-mesh for the density of states, spin-polarised): 2.9 min on 4 vCPUs (Intel Xeon)."]}}